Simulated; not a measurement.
{"formula": "LaPd2Ga2", "space_group": "P4/nmm", "property": "phonon spectrum", "method": {"name": "harmonic phonons by finite displacements in r²SCAN", "program": "The DFT code for the forces and phonopy 4.13 for the interpolation, with our own scripts for the force constants and sums", "known_error": "In our tests on crystals that r²SCAN makes metals without moments, the entropy at 298 K was typically 2% from the measured one and at worst 13% too low (13 crystals), the highest optical frequency at Γ, without any longitudinal shift, typically 4% and at worst 14% (14), and the zone's boundary wasn't tested."}, "notes": ["The force constants are from frozen waves at 7 distinct wavevectors, on a superlattice that is at least 12 Å across. The softest waves were calculated again with more k-points.", "The electrons are smeared by 0.15 eV, which weakens any anomaly that comes from the Fermi surface.", "The sums over the modes are given whether or not the crystal survives to each temperature, and leave out anharmonicity, thermal expansion and the electrons' part.", "The k-points can move a metal's low modes far: in our tests a denser mesh raised one by half in one metal, and made a large imaginary one real in another.", "An instability that the Fermi surface causes between the calculated wavevectors could be missed, as could a weak one to a uniform strain.", "The Debye temperature is that of a Debye spectrum with the same mean frequency, and can lie far from the usual one, which rests on the sound waves.", "The dispersion's lines are in the reciprocal axes of the conventional cell, and run from Γ up to the wave that doubles the primitive cell. A point with * is interpolated, which is least sure for the lowest branches, and can make a real mode imaginary."], "caution": "The crystal's structure or ground state is in some doubt; see the notes after the results.", "structure": {"origin_choice": 2, "cell": {"a": 4.426, "c": 10.01}, "sites": [["La", "2c", 0.25, 0.25, 0.2508], ["Pd", "2a", 0.75, 0.25, 0], ["Pd", "2c", 0.25, 0.25, 0.6284], ["Ga", "2b", 0.75, 0.25, 0.5], ["Ga", "2c", 0.25, 0.25, 0.8779]], "relaxed_in": "r²SCAN", "starting_structure": "a calculated one from the Materials Project"}, "values": {"has_imaginary_modes": false, "highest_frequency_cm-1": 216, "optical_frequencies_at_gamma_cm-1": [47, 47, 58, 58, 60, 60, 84, 84, 90, 94, 99, 99, 104, 117, 119, 136, 162, 176, 176, 193, 193, 195, 195, 201, 201, 203, 210], "frequencies_at_zone_boundary_cm-1": {"Z": [27, 27, 34, 34, 53, 53, 58, 58, 65, 65, 93, 93, 94, 94, 95, 101, 107, 139, 142, 162, 176, 176, 191, 191, 196, 196, 200, 200, 207, 209], "X": [30, 30, 52, 52, 56, 56, 74, 74, 80, 80, 86, 86, 96, 96, 111, 111, 125, 125, 165, 165, 173, 173, 180, 180, 188, 188, 195, 195, 210, 210], "R": [37, 37, 45, 45, 58, 58, 74, 74, 82, 82, 86, 86, 95, 95, 112, 112, 126, 126, 165, 165, 173, 173, 179, 179, 188, 188, 195, 195, 210, 210], "M": [38, 38, 70, 70, 82, 82, 85, 85, 92, 92, 93, 93, 118, 118, 121, 121, 131, 131, 143, 143, 170, 170, 173, 173, 184, 184, 189, 189, 216, 216], "A": [46, 46, 70, 70, 80, 80, 80, 80, 87, 87, 92, 92, 118, 118, 127, 127, 131, 131, 143, 143, 166, 166, 179, 179, 183, 183, 189, 189, 216, 216]}, "dispersion_cm-1": {"(ζ, 0, 0)": {"ζ = 0": [0, 0, 0, 47, 47, 58, 58, 60, 60, 84, 84, 90, 94, 99, 99, 104, 117, 119, 136, 162, 176, 176, 193, 193, 195, 195, 201, 201, 203, 210], "ζ = 1/4*": [11, 35, 44, 51, 54, 56, 59, 72, 75, 79, 82, 84, 95, 95, 100, 101, 124, 127, 144, 166, 175, 179, 182, 188, 193, 194, 195, 199, 206, 210], "ζ = 1/2": [30, 30, 52, 52, 56, 56, 74, 74, 80, 80, 86, 86, 96, 96, 111, 111, 125, 125, 165, 165, 173, 173, 180, 180, 188, 188, 195, 195, 210, 210]}, "(ζ, ζ, 0)": {"ζ = 0": [0, 0, 0, 47, 47, 58, 58, 60, 60, 84, 84, 90, 94, 99, 99, 104, 117, 119, 136, 162, 176, 176, 193, 193, 195, 195, 201, 201, 203, 210], "ζ = 1/4*": [19, 45, 55, 56, 58, 66, 71, 72, 82, 85, 86, 86, 89, 97, 99, 109, 126, 132, 142, 170, 175, 177, 178, 181, 187, 191, 191, 196, 210, 213], "ζ = 1/2": [38, 38, 70, 70, 82, 82, 85, 85, 92, 92, 93, 93, 118, 118, 121, 121, 131, 131, 143, 143, 170, 170, 173, 173, 184, 184, 189, 189, 216, 216]}, "(0, 0, ζ)": {"ζ = 0": [0, 0, 0, 47, 47, 58, 58, 60, 60, 84, 84, 90, 94, 99, 99, 104, 117, 119, 136, 162, 176, 176, 193, 193, 195, 195, 201, 201, 203, 210], "ζ = 1/4*": [15, 15, 34, 44, 44, 54, 54, 60, 60, 88, 88, 89, 92, 98, 98, 101, 107, 135, 137, 162, 176, 176, 192, 192, 196, 196, 201, 201, 204, 209], "ζ = 1/2": [27, 27, 34, 34, 53, 53, 58, 58, 65, 65, 93, 93, 94, 94, 95, 101, 107, 139, 142, 162, 176, 176, 191, 191, 196, 196, 200, 200, 207, 209]}}, "density_of_states": {"bin_width_cm-1": 20, "percent_of_modes": [1, 5, 9, 12, 19, 8, 6, 3, 13, 17, 7]}, "mean_frequency_cm-1": 122, "mean_frequency_by_element_cm-1": {"La": 85, "Pd": 112, "Ga": 150}, "debye_temperature_of_the_mean_frequency_K": 234, "widest_gap_cm-1": 0, "zero_point_energy_meV_per_atom": 22.6, "vibrational_free_energy_meV_per_atom": {"50 K": 21, "100 K": 15, "200 K": -12, "298 K": -50, "600 K": -211, "1000 K": -485}, "vibrational_entropy_J_per_K_mol_atoms": {"50 K": 7.1, "100 K": 17.7, "200 K": 32.5, "298 K": 42.0, "600 K": 59.1, "1000 K": 71.8}, "isochoric_heat_capacity_J_per_K_mol_atoms": {"50 K": 11.2, "100 K": 19.0, "200 K": 23.1, "298 K": 24.1, "600 K": 24.7, "1000 K": 24.9}, "isochoric_specific_heat_at_298_K_J_per_g_K": 0.245, "mean_on_site_force_constant_N_per_m": {"La": 66, "Pd": 97, "Ga": 106}, "rms_displacement_along_one_axis_at_298_K_Å": {"La": 0.113, "Pd": 0.125, "Ga": 0.123}, "rms_displacement_along_one_axis_at_0_K_Å": {"La": 0.041, "Pd": 0.044, "Ga": 0.047}, "rms_displacement_by_axis_at_298_K_Å": {"La": {"c": 0.108, "perpendicular to c": 0.116}, "Pd": {"c": 0.121, "perpendicular to c": 0.127}, "Ga": {"c": 0.119, "perpendicular to c": 0.125}}}, "measured": ["Measured on La(GaPd)2 (Cmme): Debye temperature 174 K (calorimetric, T^3 term of the low-temperature heat capacity)."], "ground_state": {"method": "r²SCAN", "program": "dft", "energy_above_hull_meV_per_atom": 0, "magnetic_order": "none"}, "notes_on_the_results": {"notes": ["The zone's boundary is listed only where a wave doubles the cell. The softest mode there has 42% of its kinetic energy on Pd, 30% on Ga and 28% on La, and moves the atoms mostly perpendicular to c.", "The spectrum has no gap wider than 6 cm⁻¹.", "The remaining notes are on the crystal's structure and ground state.", "Learned potentials relaxed some other structures of this formula and put them higher, and DFT didn't calculate them, so one may still be lower."]}, "run_times": {"this_property": ["r²SCAN single point (10 atoms, 512 k-points): 23 s on 4 vCPUs (AMD EPYC).", "r²SCAN single point, 45 runs: from 14 s (10 atoms, 1,152 k-points) to 3.3 min (40 atoms, 128 k-points) on 16 vCPUs (AMD EPYC), summing to 70 min.", "phonopy, phonon spectrum and thermal properties from given force constants (10 atoms): 2 s on 4 vCPUs (AMD EPYC).", "phonopy, phonon density of states from given force constants (10 atoms): 2 s on 4 vCPUs (AMD EPYC).", "phonopy, phonon dispersion from given force constants (10 atoms): 2 s on 4 vCPUs (AMD EPYC).", "Together these used 19 vCPU-hours."]}}